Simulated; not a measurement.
{"formula": "SnO2", "space_group": "P4_2/mnm", "property": "point defect", "of": {"defect": "interstitial B"}, "method": {"name": "HSE06 supercell at one k-point, with the atoms relaxed from where r²SCAN left them after a search in PBEsol, and corrected for its size, with r²SCAN's changes of energy in a larger supercell of 144 atoms", "program": "VASP 6.6.1, with our DFT code for the band gap and the permittivities, and pydefect 0.10.1 for the correction", "known_error": "This sort of defect wasn't checked systematically, but donors' levels deeper than 0.1 eV were 0.3 eV from measured ones on average, and anion vacancies' 0.5 eV; those tests had no larger supercell and no relaxation in the hybrid. This method failed a later check on impurities of many sorts, though it would have passed without the cases in Ge. It missed 11 of 52 measured levels, and we allowed at most a fifth. With each missed one put at a band edge, it was off by 17% of the gap on average, and a guess of mid-gap by 24%. That leaves out 54 more, which it hadn't settled or hadn't been run for. Of the 33 in hosts other than Ge it missed 2, and was off by 9%, against that guess's 24%."}, "notes": ["Only the nearest neighbours are listed, so longer bonds may be left out.", "The remaining notes are on the crystal's structure and ground state.", "The gap of an oxide of Zn, Cd, In or tetravalent Sn in r²SCAN is often half the real one."], "caution": "Some of these results are doubtful; see the notes after them.", "structure": {"cell": {"a": 4.76, "c": 3.201}, "sites": [["Sn", "2a", 0, 0, 0], ["O", "4f", 0.3059, 0.3059, 0]], "relaxed_in": "r²SCAN", "starting_structure": "a measured one from the Crystallography Open Database"}, "values": {"host_band_gap_eV": 2.84, "stable_charges": [3, 2, 1, 0], "further_charges_may_be_stable": true, "transition_levels": [{"charges": "+3/+2", "above_valence_band_eV": 2.62, "below_conduction_band_eV": 0.22, "kind": "shallow donor"}, {"charges": "+2/+1", "above_valence_band_eV": 2.74, "below_conduction_band_eV": 0.1, "kind": "shallow donor"}, {"charges": "+1/0", "above_valence_band_eV": 2.81, "below_conduction_band_eV": 0.03, "kind": "shallow donor"}]}, "ground_state": {"method": "r²SCAN", "program": "our DFT code", "energy_above_hull_meV_per_atom": 0, "magnetic_order": "none"}, "notes_on_the_results": {"notes": ["Charges from +3 to +1 were calculated, in a supercell of 72 atoms whose images lie 9.5 Å apart. There, at one mean-value k-point, away from Γ, VASP relaxed about 18 defect structures with PBEsol, and then, with r²SCAN, the best at each charge that the defect held. A relaxation stops, often at its first step in the second functional, once it is predicted to gain under 4 meV more in the first or 8 meV in the second, and that gain is counted. One that runs out of steps may have up to 50 meV left. The size correction (after Kumagai and Oba) uses a static permittivity of 9.6 to 11.9 by axis.", "VASP then relaxed the perfect cell and three of the defect's structures in HSE06, on the same lattice. The perfect cell's atoms hardly moved. The valence-band top is the perfect cell's highest level, moved by r²SCAN's step from its k-point to the true top, and the gap of 2.8 eV is HSE06's by our DFT code. These values leave out spin–orbit coupling, which hardly changes the ground state's gap.", "With r²SCAN, VASP also relaxed the states that are stable or nearly so in a larger supercell, of 144 atoms whose images lie 13.5 Å apart, and corrected them likewise. That changed their energies by −0.11 eV at +3. HSE06 wasn't run in that cell, and its energies at those charges are given the same changes.", "As the Fermi level rises through the gap, the defect's charge goes from +3 to +2, then +1, then 0. (+3/+2) is shallow: no deeper state of its electron was found, and a hydrogen-like model with a calculated band mass of 0.22 free-electron masses binds it by roughly 0.22 eV. (+2/+1) is shallow: no deeper state of its electron was found, and a hydrogen-like model with a calculated band mass of 0.22 free-electron masses binds it by roughly 0.099 eV. (+1/0) is shallow: no supercell had that charge, and a hydrogen-like model with a calculated band mass of 0.22 free-electron masses binds it by roughly 0.025 eV. No negative state was found to be stable in the gap.", "At a charge of +3, it has 4 O at 1.50 Å.", "In HSE06 some of the charge is in a band at a charge of +2, so that state is left out.", "The defect's own relaxation in HSE06 gained 0.02 eV at +3 and 0.03 eV at +1.", "No run was made at a charge of 0, so a deeper state there isn't ruled out. No run was made at a negative charge, since the search stops where PBEsol shows no level of the defect's own for more electrons, so such a state isn't ruled out.", "These further numbers aren't settled. A state at a charge of +2 isn't counted, since some of the charge is in a band. If it is counted, then by HSE06's own states, at +3, +2 and +1, (+3/+2) lies 0.19 eV inside the conduction band. The energy of so spread an electron depends on the cell. At its one k-point, the perfect crystal's lowest empty level lies 1.02 eV above the conduction-band bottom, and the electron gains up to 0.15 eV by exchange with itself.", "A shallow level's depth isn't the hybrid's own, since the model takes its mass and permittivity from the study in r²SCAN. HSE06 often makes so wide a gap too narrow, by a few tenths of an eV or, in the widest, by over 2 eV, so levels may lie further from one edge or both than is given, and one just inside the true gap may be missed.", "The search started with this B in the crystal's open spaces, in a bond, and sharing a site with an atom of each element, though the outermost charges may have begun only in the open spaces. Where that left a charge with several likely forms, r²SCAN relaxed each, and chose among them. A lower form that none of the starts leads to isn't ruled out."]}, "run_times": {"this_property": ["Our DFT code, r²SCAN single point (6 atoms, 175 k-points): 2 s on 4 vCPUs (AMD EPYC).", "Our DFT code, HSE06 single point (6 atoms, 175 k-points): 9 s on 16 vCPUs (AMD EPYC).", "Our DFT code, r²SCAN single point with band energies (6 atoms, 250 k-points, bands at 4 k-points): 5 s on 4 vCPUs (AMD EPYC).", "Our DFT code, r²SCAN DFPT Γ-point phonons, permittivity and Born charges with their ground state (6 atoms, 192 k-points, further k-points of its own for the field's response): 4 s on one H100 GPU.", "pydefect, finite-size charge corrections, 24 runs: 2 to 4 s each on 4 vCPUs, summing to 64 s.", "Its runs, timed or not, include those on the perfect crystal, and the semilocal search for the defect's structures."]}}